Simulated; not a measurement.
{"formula": "Ba2CuAl", "space_group": "R3m", "property": "Bader charges", "method": {"name": "r²SCAN+rVV10, with Bader's analysis of the density", "program": "our DFT code", "known_error": "In our tests on over 100 crystals, our DFT code's and VASP's mean charges of an element differed by 0.01 e in the median, and by about 0.3 e at most, in perchlorates, where our DFT code's match a calculation with all the electrons."}, "notes": ["A Bader charge is not an oxidation state: in a salt it's usually smaller, and in an alloy it also counts how the atoms share the space.", "Our own script averages the atoms' charges, and gives any maximum of the density on a bond between two like atoms of a non-metal or metalloid to those atoms.", "Electrons between the atoms, as in an electride, count as an atom's unless the density has a maximum there."], "caution": "The crystal's structure or ground state is in some doubt; see the notes after the results.", "structure": {"cell": {"a": 4.501, "c": 26.277}, "sites": [["Ba", "3a", 0, 0, 0], ["Ba", "3a", 0, 0, 0.1683], ["Cu", "3a", 0, 0, 0.4175], ["Al", "3a", 0, 0, 0.751]], "relaxed_in": "r²SCAN+rVV10", "starting_structure": "a calculated one from the Alexandria database"}, "values": {"mean_charges_e": {"Ba": 0.76, "Cu": -1.3, "Al": -0.23}, "mean_basin_volumes_Å3": {"Ba": 49.0, "Cu": 28.4, "Al": 27.4}}, "ground_state": {"method": "r²SCAN+rVV10", "program": "our DFT code", "energy_above_hull_meV_per_atom": 77, "magnetic_order": "ferromagnetic", "kind_of_order_is_decided_in_this_method": false}, "notes_on_the_results": {"notes": ["The remaining notes are on the crystal's structure and ground state.", "The magnetic order is undecided, since no order with opposed spins was tried. DFT often gives a metal weak moments that the real one lacks, so this one's may not be real."]}, "run_times": {"this_property": ["Our DFT code, r²SCAN+rVV10 single point with Bader charges (4 atoms, 1,350 k-points, spin-polarised): 46 s on 16 vCPUs (AMD EPYC)."]}}